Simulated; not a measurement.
{"formula": "TlPuVCl6", "space_group": "P-31c", "property": "band gap", "method": {"name": "HSE06, without phonons or spin–orbit coupling", "program": "dft", "known_error": "We have no test on such magnets, and in our tests on four magnetic dioxides of actinides HSE06 missed the measured gap by 0.3 eV on average."}, "notes": ["Whether the gap is direct is judged in the zone of the magnetic cell, which is twice as large as the crystal's primitive cell and folds its bands.", "Spin–orbit coupling, which is left out, may narrow this gap.", "In our tests on 202 insulators with thallium, it took 0.15 eV off the gap in the median, and up to 1.0.", "Excitations within a partly filled d shell can absorb light far below this gap.", "The remaining notes are on the crystal's structure and ground state.", "A partly filled 5f shell has several states in r²SCAN, and a calculation can end in one that is up to 0.1 eV per atom above the lowest, with another gap and another ranking of the magnetic orders.", "r²SCAN puts the filled 5f levels of plutonium too high and the empty ones too low, so the real gap may be much wider than r²SCAN's, as it was by 1.5 to 2 eV in our tests of three dioxides.", "r²SCAN+U+rVV10 can choose the wrong magnetic order, or give one to a crystal that really has none."], "caution": "The crystal's structure or ground state is in some doubt; see the notes after the results.", "values": {"band_gap_eV": 2.75, "gap_type": "direct", "least_direct_gap_eV": 2.75, "band_gap_with_spin_orbit_eV": null, "sizes_of_the_largest_moments_within_atomic_spheres_μB": {"Pu": 4.72, "V": 2.5}}, "structure": {"cell": {"a": 6.801, "c": 13.46}, "sites": [["Tl", "2b", 0, 0, 0], ["Pu", "2c", "1/3", "2/3", 0.25], ["V", "2d", "2/3", "1/3", 0.25], ["Cl", "12i", 0.0255, 0.3802, 0.641]], "relaxed_in": "r²SCAN+U+rVV10 (U = 1 eV on V)", "starting_structure": "a calculated one from the Alexandria database"}, "ground_state": {"method": "r²SCAN+U+rVV10", "program": "dft", "energy_above_hull_meV_per_atom": 66, "band_gap_eV": 1.14, "band_gap_with_spin_orbit_eV": 0.98, "magnetic_order": "antiferromagnetic"}, "notes_on_the_results": {"notes": ["HSE06 with spin–orbit coupling isn't set up here for magnets. The change that the coupling makes in r²SCAN+U+rVV10 would leave a gap of 2.59 eV, but what it does to this partly filled shell there needn't hold in HSE06.", "The remaining notes are on the crystal's structure and ground state.", "The ground state's moments on plutonium are the spins alone, without the orbital moments that spin–orbit coupling brings. The real moments on plutonium, and their order, may be quite different, or they may vanish.", "In its magnetic order, a distortion strains the crystal by up to 0.7% and shifts atoms by up to 0.03 Å, which is averaged out in the structure that is given.", "The ground state's band edges weren't searched for again with spin–orbit coupling, so its gap with that may be too wide."]}, "run_times": {"this_property": ["HSE06 single point with band energies, 2 runs (36 atoms, 6 k-points, bands at 6 k-points, spin-polarised): 23 min each on 32 vCPUs (Intel Xeon).", "PBEsol+U single point, 2 runs (36 atoms, 4 k-points, spin-polarised): 62 s to 1.7 min each on 4 vCPUs (Intel Xeon).", "PBEsol+U search for the lowest filling of the orbitals (36 atoms, 4 k-points, spin-polarised, light settings): 2.5 min on 16 vCPUs (Intel Xeon).", "Together these used 26 vCPU-hours."]}}